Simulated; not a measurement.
{"formula": "MnS3O9", "space_group": "Cc", "property": "effective masses", "method": {"name": "r²SCAN+U without spin–orbit coupling or phonons, as the bare bands' conductivity masses, averaged over each edge's carriers at 300 K", "program": "The DFT code and BoltzTraP2 26.3.1"}, "notes": ["A carrier's mass is the harmonic mean over directions.", "The distance to the next band is the least at one k-point, among the states within 0.1 eV of the edge.", "The moments are held in their order, which a real crystal may have lost at 300 K. Another order, even of nearly the same energy, can halve or double a heavy mass.", "Values are capped at 50 mₑ. A heavier mass is only rough, and the interpolation's noise can make it far too light.", "These masses can depend strongly on the U, and with the same U two codes differed by a quarter in one of our tests. Real carriers in such a crystal may hop as small polarons, which are left out.", "Coordinates of k are in the reciprocal axes of the conventional cell.", "The remaining notes are on the crystal's structure and ground state.", "In our tests on oxides of divalent Mn or Ni, the gap in r²SCAN with a U was mostly too narrow, by up to 1.8 eV.", "r²SCAN+U can choose the wrong magnetic order, or give one to a crystal that really has none."], "caution": "Some of these results are doubtful; see the notes after them.", "structure": {"cell": {"a": 15.583, "b": 7.318, "c": 9.073, "beta": 132.54}, "sites": [["Mn", "4a", 0, 0.2572, 0], ["S", "4a", 0.145, 0.4371, 0.8723], ["S", "4a", 0.2619, -0.0082, 0.8761], ["S", "4a", 0.3827, 0.436, 0.6676], ["O", "4a", 0.0468, 0.4455, 0.2202], ["O", "4a", 0.1232, 0.3341, 0.9813], ["O", "4a", 0.1415, 0.0675, 0.244], ["O", "4a", 0.2423, 0.4129, 0.5359], ["O", "4a", 0.1918, 0.3337, 0.806], ["O", "4a", 0.319, 0.0377, 0.3026], ["O", "4a", 0.4339, 0.3117, 0.8287], ["O", "4a", 0.4083, 0.3704, 0.2207], ["O", "4a", 0.3917, 0.3868, 0.5226]], "relaxed_in": "r²SCAN+U (U = 1.7 eV on Mn)", "starting_structure": "a calculated one from the Alexandria database"}, "values": {"electron_mass_mₑ": 15, "electron_masses_by_direction_mₑ": {"along c": 5.7, "normal to the bc plane": 47, "along b": "over 50"}, "electron_density_of_states_mass_mₑ": 12, "effective_density_of_conduction_states_at_300_K_per_cm3": 1e+21, "conduction_bottom_at": "zone-boundary point k = (0.5, 0.5, 0)", "distance_to_the_next_conduction_band_of_its_spin_eV": 0.03, "hole_mass_mₑ": 42, "hole_masses_by_direction_mₑ": {"along a": 20, "along b": "over 50", "normal to the ab plane": "over 50"}, "hole_density_of_states_mass_mₑ": 16, "effective_density_of_valence_states_at_300_K_per_cm3": 1.6e+21, "valence_top_at": "zone-boundary point k = (0.5, 0.5, −0.5)", "distance_to_the_next_valence_band_of_its_spin_eV": 0.8}, "ground_state": {"method": "r²SCAN+U", "program": "dft", "energy_above_hull_meV_per_atom": 35, "magnetic_order": "antiferromagnetic"}, "notes_on_the_results": {"notes": ["Electrons, whose edge lies at the zone-boundary point k = (0.5, 0.5, 0): 5.74 mₑ along c, 47.2 normal to the bc plane and 87 along b, with a harmonic mean of 14.5. Their density-of-states mass, with all bands and valleys, is 11.9 mₑ. At the edge's own wavevector, the next band of its spin lies 0.23 eV higher. Among the states within 0.1 eV of the edge, that vertical distance falls to about 0.03 eV.", "Holes, whose edge lies at the zone-boundary point k = (0.5, 0.5, −0.5): 20.4 mₑ along a, 69 along b and 140 normal to the ab plane, with a harmonic mean of 42.4. Their density-of-states mass, with all bands and valleys, is 16.0 mₑ. At the edge's own wavevector, the next band of its spin lies 0.85 eV lower. Among the states within 0.1 eV of the edge, that vertical distance falls to about 0.80 eV.", "The remaining notes are on the crystal's structure and ground state.", "The crystal's relaxation moved far from the starting structure.", "Started from a learned potential's guess instead, DFT relaxes the crystal into another form, with space group Cc and 14.01 Å³ per atom, which is 11 meV per atom lower, and which the energy above the hull doesn't count."], "on_the_method": {"known_error": "We have no test on magnets or on bands as narrow as its electrons' and holes', whose masses depend strongly on the functional and the U, and whose real carriers often hop as small polarons."}}, "run_times": {"this_property": ["r²SCAN+U single point with band energies, 5 runs (26 atoms, 100 k-points, spin-polarised): from 74 s (bands at 73 k-points) to 2.5 min (bands at 320 k-points) on 16 vCPUs (AMD EPYC), summing to 9.4 min.", "BoltzTraP2, band interpolation and Boltzmann transport (26 atoms, 6 bands, 396 irreducible k-points): 5 s on 4 vCPUs (Intel Xeon).", "Together these used 2.5 vCPU-hours."]}}